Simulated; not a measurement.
{"formula": "NiCo2O4", "space_group": "Imma", "property": "magnetic ordering temperature, exchange couplings and magnons", "method": {"name": "r²SCAN+U (U = 2.4 eV on Ni and 2.3 eV on Co) fit to collinear orders' energies, with a classical Monte Carlo", "program": "The DFT code and UppASD 6.0.2", "known_error": "On oxides and fluorides with a U it was mostly too low, and came within a quarter of the measured ordering temperature for 7 of 9 in our first test but only 1 of 11 in a second, where it gave 0.1 to 2 times the measured one, and it was far too high for a ferromagnetic iodide."}, "notes": ["The couplings are from the energies of collinear orders, with the relaxed crystal held. 15 runs were made, in cells of up to 28 atoms. The k-meshes have 32 to 64 points.", "The magnons are from linear spin-wave theory without anisotropy.", "The Curie–Weiss temperature is much rougher than an ordering temperature, and can have the wrong sign where couplings compete.", "A coupling's neighbours are the number of such pairs that an atom of its first site has, on average.", "With the same couplings, quantum spins S would have mean-field and Curie–Weiss temperatures (S + 1)/S times as large as these classical ones.", "With a U the couplings and magnons may still be too strong. Classical spins order too low, which can hide that in the temperature.", "The remaining notes are on the crystal's structure and ground state.", "In our tests on oxides of divalent Mn or Ni, the gap in r²SCAN with a U was mostly too narrow, by up to 1.8 eV.", "r²SCAN+U can choose the wrong magnetic order, or give one to a crystal that really has none."], "caution": "Some of these results are doubtful; see the notes after them.", "structure": {"cell": {"a": 5.682, "b": 5.911, "c": 7.805}, "sites": [["Ni", "4e", 0, 0.25, 0.6383], ["Co", "4a", 0, 0, 0], ["Co", "4c", 0.25, 0.25, 0.25], ["O", "8h", 0, 0.0377, 0.2427], ["O", "8i", 0.2207, 0.25, 0.0058]], "relaxed_in": "r²SCAN+U (U = 2.4 eV on Ni and 2.3 eV on Co)", "starting_structure": "a calculated one from the Materials Project"}, "values": {"neel_temperature_K": 78, "mean_field_temperature_K": 124, "curie_weiss_temperature_K": -75, "model_keeps_the_order": true, "magnon_bandwidth_meV": 50, "fastest_magnon_speed_km_per_s": 16, "slowest_magnon_speed_km_per_s": 8.2, "mean_spins_with_what_they_induce_μB": {"Ni": 2.0}, "chief_couplings": [{"pair": "Ni–Ni", "distance_Å": 3.33, "neighbours": 2, "spins": "half opposed", "J_meV": -6.04}, {"pair": "Ni–Ni", "distance_Å": 3.66, "neighbours": 2, "spins": "opposed", "J_meV": -5.04}, {"pair": "Ni–Ni", "distance_Å": 5.66, "neighbours": 8, "spins": "half opposed", "J_meV": -0.83}, {"pair": "Ni–Ni", "distance_Å": 5.68, "neighbours": 2, "spins": "opposed", "J_meV": -3.12}, {"pair": "Ni–Ni", "distance_Å": 6.37, "neighbours": 2, "spins": "parallel", "J_meV": 7.82}]}, "ground_state": {"method": "r²SCAN+U", "program": "dft", "energy_above_hull_meV_per_atom": 20, "magnetic_order": "antiferromagnetic"}, "notes_on_the_results": {"notes": ["They are fitted to E = −Σ J e·e over pairs of unit vectors, so a positive J favours parallel spins. There are 7 couplings, out to 6.7 Å, which take in those of longer bonds. Of the couplings, 2 are too small to tell from none, and taken as none. The fit misses the energies by 1.2 meV per spin, where those energies span 26 meV per spin. So large a misfit could hide weak couplings that matter, so the results are rough.", "All of one atom's couplings add up to: Ni +32.0 meV. In such a sum each counts as positive where it favours this order. In the model, parallel spins lie 26 meV per spin above this order, with the structure held.", "In the model this order is stable against every small turn, so no spiral, canting or other order lies lower.", "The remaining notes are on the crystal's structure and ground state.", "The crystal's relaxation began in space group P-1 with 14 atoms in the primitive cell, and ended within 0.03 Å of the higher symmetry of space group Imma."]}, "run_times": {"this_property": ["r²SCAN+U single point, 5 runs (spin-polarised): from 44 s (14 atoms, 4×4×4 k-mesh) to 2.4 min (28 atoms, 32 k-points) on 4 vCPUs (AMD EPYC), summing to 6.0 min.", "r²SCAN+U single point, 10 runs (28 atoms, spin-polarised): from 23 s to 1.7 min (both of those: 36 k-points) on 16 vCPUs (Intel Xeon), summing to 11 min.", "UppASD, classical Heisenberg Monte Carlo temperature scan with the model's ground state and spin waves (4 spins and 32 couplings per cell, supercells of some thousands of spins): 24 s on 16 vCPUs (AMD EPYC).", "Together these used 3.4 vCPU-hours."]}}